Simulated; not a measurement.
{"formula": "RbPbPS4", "space_group": "P2_12_12_1", "property": "large polarons", "method": {"name": "r²SCAN+rVV10, by Fröhlich's model and Feynman's solution of it, from the band masses, the Born charges and the vibrations at Γ, with the response to a field in r²SCAN", "program": "dft", "known_error": "In our tests on six simple semiconductors and halides, the electrons' coupling lay within 20% of the value that follows from measurements in five (listed by Devreese, arXiv:cond-mat/0004497) and was half of it in CuCl (whose measured phonon we took from memory), and holes, edges of d or f bands and compounds of Pb, Bi or Po weren't tested."}, "notes": ["Spin–orbit coupling is left out. Where an edge is made of the levels of Pb, other than s levels, it can change that carrier's mass severalfold, and the other values change with the mass.", "Masses are in electron masses, at the polar phonons' energy from each band edge, and α is the Fröhlich coupling. The model leaves out short-range forces, which can trap a carrier whatever its α.", "Here k is in the reciprocal vectors of the cell that is given.", "The remaining notes are on the crystal's structure and ground state.", "The gap in r²SCAN+rVV10 is typically 20 to 30% too narrow, by our tests.", "With spin–orbit coupling a gap in r²SCAN+rVV10 is usually too narrow, so it needn't be nearer the real one than the gap without."], "caution": "Some of these results are doubtful; see the notes after them.", "structure": {"cell": {"a": 6.435, "b": 6.712, "c": 17.191}, "sites": [["Rb", "4a", 0.0114, 0.0045, 0.0423], ["Pb", "4a", 0.2117, 0.5262, 0.7302], ["P", "4a", 0.2191, 0.0114, 0.3476], ["S", "4a", 0.0438, 0.5062, 0.0866], ["S", "4a", 0.098, 0.7502, 0.8745], ["S", "4a", 0.1114, 0.2411, 0.8675], ["S", "4a", 0.1511, 0.0336, 0.2304]], "relaxed_in": "r²SCAN+rVV10", "starting_structure": "a measured one from the Crystallography Open Database"}, "values": {"electron_frohlich_coupling": null, "electron_polaron_binding_meV": null, "electron_polaron_mass_m_e": null, "hole_frohlich_coupling": null, "hole_polaron_binding_meV": null, "hole_polaron_mass_m_e": null, "mean_longitudinal_polar_phonon_meV": null}, "ground_state": {"method": "r²SCAN+rVV10", "program": "dft", "energy_above_hull_meV_per_atom": 0, "magnetic_order": "none"}, "notes_on_the_results": {"notes": ["A polar vibration is so soft that the coupling depends on small errors in the forces. The lowest polar one lies at 8 cm⁻¹, and its kinetic energy is 49% Pb, 31% S and 13% Rb. Adding (2.5 meV)² to the square of each vibration's energy changes the coupling by more than our limit of 8%.", "ε∞ is 4.90 and ε₀ is 16.8, and 1/ε∞ − 1/ε₀, as a mean over directions, is 0.141. The longitudinal polar modes that screen most lie between 7 and 68 meV. One mean stands for them only roughly. Of all this, only ε∞ counts as a value.", "Electrons, at the zone-boundary point k = (0.5, 0, 0): the conductivity mass is 0.68, and α uses ⟨√m⟩² = 1.2, over 2 bands. Summed over the polar modes, α is 4.64, and with a mean phonon of 17 meV the length √(ħ/2mω) is 13.8 Å. The polaron is bound by 84.9 meV, and its mass is 3.4. With the band's anisotropy, the coupling is taken to add to the polaron's mass as α = 5.44 would in a round band. The bands' mixing, which is left out, would make the polaron heavier. By direction and band, the masses run from about 0.24 to 27 or more, so one mass stands for them only roughly. None of these numbers for the electrons counts as a value, since they rest on that soft vibration, and since in some directions their band turns back short of the energy at which its mass is fitted, which can make the conductivity mass several times too light.", "Holes, at a point near k = (0.48, 0.23, 0): the conductivity mass is 2.4, and α uses ⟨√m⟩² = 3.5, over 2 bands. Summed over the polar modes, α is 7.82, and with a mean phonon of 18 meV the length √(ħ/2mω) is 7.9 Å. The polaron is bound by 165 meV, and its mass is 260. With the band's anisotropy, the coupling is taken to add to the polaron's mass as α = 9.97 would in a round band. The bands' mixing, which is left out, would make the polaron heavier. By direction and band, the masses run from about 1.4 to 32 or more, so one mass stands for them only roughly. The polaron's binding and mass are unsure, since so strongly coupled a carrier may well trap itself and hop, which a large polaron's model doesn't describe. None of these numbers for the holes counts as a value, since they rest on that soft vibration.", "The lowest vibration at Γ, at 8 cm⁻¹, is too near zero to tell whether the crystal would distort.", "The stiffness against its softest strain is too small, or too uncertain, to tell whether the structure is mechanically stable."]}, "run_times": {"this_property": ["r²SCAN+rVV10 finite-difference Γ-point phonons with their ground state (28 atoms, 24 k-points): 8.9 min on 16 vCPUs (Intel Xeon).", "r²SCAN DFPT permittivity and Born charges with their ground state (28 atoms, 24 k-points, further k-points of its own for the field's response): 49 s on 16 vCPUs (AMD EPYC).", "r²SCAN+rVV10 single point with band energies, 2 runs (28 atoms, 18 k-points): 38 s (bands at 56 k-points) and 50 s (bands at 196 k-points) on 16 vCPUs.", "Together these used 3.0 vCPU-hours."]}}